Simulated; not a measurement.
{"formula": "SnV3O8", "space_group": "Cm", "property": "electric field gradients and quadrupole couplings", "method": {"name": "r²SCAN+U (U = 1 eV on V)", "program": "dft", "known_error": "In our tests on 74 crystals, none a known magnet or with a U, 83 quadrupole couplings lay typically 10% from the measured ones, but small ones can be far off, and in four salts with nearly degenerate d orbitals Fe's Mössbauer splittings were mostly 1.6 to 3 times too large."}, "notes": ["The gradients are for atoms at rest. Vzz is the tensor's principal value of largest size. A coupling is the size of eQVzz/h, for the isotope's tabulated quadrupole moment Q (Stone, IAEA, INDC(NDS)-0833, 2021). A site's number counts its element's sites in the structure's order.", "Spin–orbit coupling is left out, which can move the gradients at and beside Sn. In our tests it moved some heavy elements' by next to nothing, and Bi's in Bi₂Se₃ by over half.", "The gradients are those of the magnetic state, whose order, uneven filling of the orbitals or slight distortion can give a site a gradient or an asymmetry that the structure's symmetry forbids. Where it makes a site's atoms differ, the largest is given. An NQR line leaves out the hyperfine field of that order, which would split it.", "The remaining notes are on the crystal's structure and ground state.", "Another structure of this formula, one from Alexandria in space group P2, lies 34 meV per atom below the crystal.", "r²SCAN+U can choose the wrong magnetic order, or give one to a crystal that really has none.", "A U can give moments to a compound with one d electron that really has none, as it does the metal SrVO₃, and VO₂, whose ions really pair."], "caution": "Some of these results are doubtful; see the notes after them.", "structure": {"cell": {"a": 12.307, "b": 3.791, "c": 6.545, "beta": 106.84}, "sites": [["Sn", "2a", 0, 0, 0], ["V", "2a", 0.0944, 0, 0.5821], ["V", "2a", 0.2945, 0, 0.9744], ["V", "2a", 0.3952, 0, 0.563], ["O", "2a", 0.0702, 0, 0.3142], ["O", "2a", 0.1415, 0, 0.9175], ["O", "2a", 0.2566, 0, 0.6703], ["O", "2a", 0.337, 0, 0.3041], ["O", "2a", 0.4577, 0, 0.9442], ["O", "2a", 0.5587, 0, 0.5998], ["O", "2a", 0.8306, 0, 0.0026], ["O", "2a", 0.938, 0, 0.6419]], "relaxed_in": "r²SCAN+U (U = 1 eV on V)", "starting_structure": "a calculated one from the Alexandria database"}, "values": {"sites": {"Sn": {"Vzz_1e21_V_per_m2": 9.08, "asymmetry": 0.25}, "V1": {"Vzz_1e21_V_per_m2": 3.24, "asymmetry": 0.67, "Vzz_axis": "towards a neighbouring O", "isotope": "51V", "quadrupole_coupling_size_MHz": 4.07, "highest_NQR_line_MHz": 0.831}, "V2": {"Vzz_1e21_V_per_m2": 8.25, "asymmetry": 0.28, "Vzz_axis": "along b", "isotope": "51V", "quadrupole_coupling_size_MHz": 10.4, "highest_NQR_line_MHz": 2.21}, "V3": {"Vzz_1e21_V_per_m2": 5.4, "asymmetry": 0.39, "Vzz_axis": "towards a neighbouring O", "isotope": "51V", "quadrupole_coupling_size_MHz": 6.8, "highest_NQR_line_MHz": 1.43}, "O1": {"Vzz_1e21_V_per_m2": 5.41, "asymmetry": 0.31, "isotope": "17O", "quadrupole_coupling_size_MHz": 3.35, "highest_NQR_line_MHz": 0.986}, "O2": {"Vzz_1e21_V_per_m2": 5.52, "asymmetry": 0.02, "isotope": "17O", "quadrupole_coupling_size_MHz": 3.41, "highest_NQR_line_MHz": 1.02}, "O3": {"Vzz_1e21_V_per_m2": 2.1, "asymmetry": 0.19, "isotope": "17O", "quadrupole_coupling_size_MHz": 1.3, "highest_NQR_line_MHz": 0.387}, "O4": {"Vzz_1e21_V_per_m2": 0.74, "asymmetry": 0.37, "isotope": "17O", "quadrupole_coupling_size_MHz": 0.456, "highest_NQR_line_MHz": 0.133}, "O5": {"Vzz_1e21_V_per_m2": 6.21, "asymmetry": 0.52, "isotope": "17O", "quadrupole_coupling_size_MHz": 3.85, "highest_NQR_line_MHz": 1.1}, "O6": {"Vzz_1e21_V_per_m2": -4.81, "asymmetry": 0.64, "isotope": "17O", "quadrupole_coupling_size_MHz": 2.98, "highest_NQR_line_MHz": 0.836}, "O7": {"Vzz_1e21_V_per_m2": -6.3, "asymmetry": 0.27, "isotope": "17O", "quadrupole_coupling_size_MHz": 3.9, "highest_NQR_line_MHz": 1.15}, "O8": {"Vzz_1e21_V_per_m2": 1.73, "asymmetry": 0.91, "isotope": "17O", "quadrupole_coupling_size_MHz": 1.07, "highest_NQR_line_MHz": 0.288}}}, "ground_state": {"method": "r²SCAN+U", "program": "dft", "energy_above_hull_meV_per_atom": 75, "magnetic_order": "ferromagnetic"}, "notes_on_the_results": {"notes": ["By Löwdin's projections, V1's d orbitals hold 3.15 electrons, and dxy + dx²−y² − (dxz + dyz)/2 − dz² is +0.41, with z along the axis of Vzz; V2's d orbitals hold 3.17 electrons, and dxy + dx²−y² − (dxz + dyz)/2 − dz² is +0.52, with z along the axis of Vzz; V3's d orbitals hold 3.22 electrons, and dxy + dx²−y² − (dxz + dyz)/2 − dz² is +0.34, with z along the axis of Vzz. These counts move charge from anions to cations, so they compare only between sites with like neighbours, and to about 0.03 electron. A positive imbalance makes Vzz more positive, but uneven p orbitals, which aren't counted, often outweigh it.", "Where the asymmetry is near 1, Vzz's sign and axis say little.", "The remaining notes are on the crystal's structure and ground state.", "The electrons with a U may settle in several states, and this is the lowest that a search found in this cell."]}, "run_times": {"this_property": ["r²SCAN+U single point with electric field gradients (12 atoms, 270 k-points, spin-polarised): 31 s on 16 vCPUs (AMD EPYC).", "r²SCAN+U single point (12 atoms, 270 k-points, spin-polarised): 35 s on 16 vCPUs (AMD EPYC).", "Together these used 18 vCPU-minutes."]}}